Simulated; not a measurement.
{"formula": "Rb5PaO5", "space_group": "C2/c", "property": "refractive index and optical absorption", "method": {"name": "r²SCAN by independent particles, moved to HSE06's gap, without excitons, local fields, phonons or spin–orbit coupling", "program": "dft", "known_error": "In our tests on 54 crystals with direct gaps over 1.2 eV, it missed the refractive index measured below the gap by 3% on average, while Abbe numbers were about a quarter too high, and absorption near the edge was often only half the measured."}, "notes": ["If p, d or f levels of Pa form a band edge, spin–orbit coupling mixes them, which can brighten a weak or forbidden transition, though not one that parity forbids, and can shrink the spread between polarisations. r²SCAN misplaces the f levels of Pa, so the transitions from or to them are unreliable.", "The onsets share the error of HSE06's gap. In our three tests on gaps that end in an empty f level, HSE06 without spin–orbit coupling lay 0 to 1.1 eV above the measured optical gap.", "The remaining notes are on the crystal's structure and ground state.", "Few compounds of Pa have been made, so a missing competing phase is likelier than usual.", "Where empty 5f levels set the gap, that in r²SCAN can be far narrower than a hybrid functional's, and we haven't tested it against measurement.", "With spin–orbit coupling a gap in r²SCAN is usually too narrow, so it needn't be nearer the real one than the gap without."], "caution": "Some of these results are doubtful; see the notes after them.", "values": {"refractive_index_at_long_wavelengths": 1.72, "electronic_permittivity": 2.97, "refractive_index_at_589_nm": 1.76, "refractive_index_at_589_nm_by_polarisation": {"along b": 1.73, "at 30° from a": 1.76, "at 14° from c": 1.78}, "birefringence_at_long_wavelengths": 0.045, "birefringence_at_589_nm": 0.05, "abbe_number": 29, "onset_of_direct_absorption_at_1_per_μm_eV": 3.68, "onset_above_band_gap_eV": 0.62, "onset_of_direct_absorption_at_10_per_μm_eV": 5.01, "direct_absorption_at_589_nm_per_μm": 0, "efficiency_of_an_ideal_solar_cell_0.5_μm_thick_by_direct_absorption_percent": 0.8}, "structure": {"cell": {"a": 7.581, "b": 11.611, "c": 12.045, "beta": 106.8}, "sites": [["Rb", "4e", 0, 0.0792, 0.25], ["Rb", "8f", 0.129, 0.1277, 0.5519], ["Rb", "8f", 0.1498, 0.3815, 0.0825], ["Pa", "4e", 0, 0.6517, 0.25], ["O", "4e", 0, 0.8354, 0.25], ["O", "8f", 0.1422, 0.3598, 0.621], ["O", "8f", 0.2499, 0.105, 0.1183]], "relaxed_in": "r²SCAN", "starting_structure": "a guess, made by putting other elements into another crystal's structure, and relaxing or resizing it with learned potentials"}, "ground_state": {"method": "r²SCAN", "program": "dft", "energy_above_hull_meV_per_atom": 0, "magnetic_order": "none"}, "notes_on_the_results": {"notes": ["Every transition is moved up by 0.96 eV, which makes the least direct gap 3.13 eV, as in HSE06. The band gap in HSE06 is 3.06 eV, and without phonons nothing is absorbed between the two.", "The transition across r²SCAN's least direct gap, at Γ, is weak: its Kane energy 2|p|²/m is 0.01 eV, as a mean over polarisations. That is summed over the 2 transitions within about 0.03 eV of the lowest. No transition at that point up to 3.0 eV higher has a mean Kane energy of 1 eV.", "Direct absorption that is under 1 per μm, but can still matter in a thick piece, begins at the least direct gap of 3.13 eV.", "Some polarisation reaches 1 per μm at 3.60 eV, and at 4.25 eV all of them do, a spread of 0.65 eV. The first polarisation lies at 30° from a and the last along b, 90° apart.", "Up to 10 eV, the mean ε₂, smoothed by 0.1 eV, has a peak of 2.0 at 6.7 eV.", "Sunlight (AM1.5G) offers 1.5 mA/cm² above the band gap of 3.06 eV, of which a film 500 nm thick on a mirror, with no reflection at its front, absorbs 0.3 by direct transitions. With only the radiative loss of a perfect absorber with that gap, a film's efficiency would be 0.8%.", "Spin–orbit coupling, which is left out, narrows the least direct gap by 0.23 eV, and may move the onsets by as much."]}, "run_times": {"this_property": ["HSE06 single point with band energies (22 atoms, 18 k-points, bands at 4 k-points): 4.7 min on 16 vCPUs (Intel Xeon).", "r²SCAN single point with independent-particle optics (22 atoms, 45 k-points, 206 bands, k·p interpolation between the k-points): 3.3 min on 4 vCPUs (Intel Xeon).", "r²SCAN single point with independent-particle optics (22 atoms, 45 k-points, 1 k-point for the optics, 61 empty bands): 19 s on 16 vCPUs (Intel Xeon).", "Together these used 93 vCPU-minutes."]}}